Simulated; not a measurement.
{"title": "Ge₂H₆(g) → GeH₃* + GeH₃*, at the two atoms of one dimer (bare Si and bare Ga) on otherwise H-covered Si(001)-2×1", "sort": "dissociative adsorption", "process": "epitaxy on Si from the vapour, or its doping, pretreatment or contamination", "equation": "Ge₂H₆(g) → GeH₃* + GeH₃*", "surface": "H-covered Si(001)-2×1: rows of dimers, eight to a cell. Each dangling bond bears H, except at the reacting site. The site is the two atoms of one dimer (Si and Ga), which are bare. What it costs to uncover a site isn't counted. In the equation, * marks a group on the surface.", "molecules": ["digermane"], "series": [{"series": "dissociative adsorption, as the site's atoms change (reaction: Ge₂H₆(g) → GeH₃* + GeH₃*; crystal: Si; face: (001)-2×1; cover of the other sites: H; site: the two atoms of one dimer)", "what_changes": "the site's atoms", "here": "at the two atoms of one dimer (bare Si and bare Ga)"}, {"series": "dissociative adsorption, as the reaction changes (crystal: Si; face: (001)-2×1; cover of the other sites: H; at the two atoms of one dimer (bare Si and bare Ga))", "what_changes": "the reaction", "here": "Ge₂H₆(g) → GeH₃* + GeH₃*"}], "method": {"slab": "The slab has 7 atomic layers, and was built at the bulk's r²SCAN+rVV10 lattice constants. Its lowest two layers are held, as is the underside's ending of H. The top's reconstruction and cover were chosen, and weren't tested against others. For this record DFT relaxed all but the 64 held atoms of the slab's 158 (GaSi₁₁₁H₄₆), in a periodic cell of 15.37 by 15.37 Å at 90° (2.36 nm²) that is 27.5 Å high.", "dft": "Plane-wave PAW DFT in our DFT code, with a cutoff of 510 eV (around which the plane waves fade out), the single k-point (0.25, 0.25), Gaussian smearing of 0.02 eV and a dipole correction. Each gas is one molecule in a box, at the same cutoff. Structures were converged on r²SCAN+rVV10's own forces, to 0.03 eV/Å unless a doubt says otherwise, by our optimiser, in which a learned potential only chooses the next point. Each energy is then a single point with a search for lower electronic states, magnetic ones included. The values in HSE06-D3(BJ), rev-vdW-DF2 and RPBE are such single points on r²SCAN+rVV10's structures, and not those methods' own minima or saddles. RPBE has no dispersion term, so can put a state that dispersion binds, as it does a large adsorbed molecule, far too high.", "search": "Paths were searched with the potential PET-MAD (PET-MAD-S 1.6, learned from r²SCAN without spin), with D3(BJ) added. From 2 choices of reacting atoms it relaxed 118 poses with the bonds half made, tried to climb from 20 of them to saddles, and drove the bonds from 10 other starts, and found 9 paths, repeats included. The choices were of these sorts: GeH₃ goes to the Si atom and GeH₃ to the Ga atom; GeH₃ goes to the Ga atom and GeH₃ to the Si atom. 4 of the lowest paths were then tried in DFT. The record gives one that runs downhill from the gas if there is one, and otherwise the lowest, preferring those without side reactions. Each saddle has a negative curvature in DFT, and was followed down on both sides. A lower path, or another reaction altogether, may exist. Any barrier between the gas and the path's start wasn't searched for in DFT.", "clusters": "A value “on a cluster” is the slab's in HSE06-D3(BJ), plus the named method's less HSE06-D3(BJ)'s on H18GaGe2Si8, which is cut from each structure around the reacting atoms, with H on its 12 cut bonds. A gas is its own cluster. Those runs are our DFT code's, all-electron and scalar-relativistic, with the functionals in x2c-TZVPPall with added diffuse functions, and with no counterpoise correction. Whatever the cluster leaves out, such as most of a molecule's binding by dispersion, stays the hybrid's. As a test of the cut, the change from r²SCAN+rVV10 to HSE06-D3(BJ) in the barrier differs by 0.05 eV between cluster and slab, or 7% of that value.", "zero_point_terms": "They are harmonic, from the vibrations of 14 atoms at and around the reacting bonds, with all the others held. Each is for r²SCAN+rVV10's own states, and needn't suit a method whose value is between others."}, "known_errors": ["This sort of step missed our check against measurements. Against 3 measured activation energies of hydrides' and HCl's sticking on Si(001) and Ge(001), with zero-point terms added and the lowest of our mechanisms for each, r²SCAN+rVV10 was off by 0.33 eV on average (98% of their mean size), and too low in each. On the same structures the error was 0.26 eV (77%) in HSE06-D3(BJ), 0.21 eV (62%) in rev-vdW-DF2, 0.19 eV (57%) in RPBE. An apparent activation energy of sticking is only a rough measure of the saddle's energy from the gas.", "In 94 random steps of this kind, a second search with two to four times the tries found a path more than 0.1 eV lower, or one with no barrier, in 6, where barriers averaged 1.0 eV. Six slower ones hadn't ended, and neither search can find a mechanism that wasn't among its routes.", "On our structures, mostly of non-metals, VASP's single points repeated 133 of r²SCAN+rVV10's barriers to 0.008 eV on average (1% of their mean size), and 159 reaction energies to 0.012 eV (1%). A finer k-mesh moved such values by under 0.01 eV on average (under 1%), and by 0.17 eV at most.", "Energies are electronic ones, extrapolated to no smearing, with no zero-point, thermal or entropy terms and no spin–orbit coupling. They hold for this slab and coverage, and the slab's size wasn't varied for this case."], "doubts": ["Some of these results are doubtful; see the notes after them."], "reacting_bonds": {"site_and_mechanism": "GeH₃ goes to the Ga atom and GeH₃ to the Si atom", "bonds_to_form": ["Ge159–Ga12", "Ge160–Si11"], "bonds_to_break": ["Ge159–Ge160"]}, "outcome": "One saddle was found on the path.", "values": [{"quantity": "barrier", "definition": "The energy of the saddle less that of the adsorbed complex. The path itself starts 0.06 eV above the latter, and no barrier between those two was calculated.", "eV": {"r²SCAN+rVV10": 0.69, "HSE06-D3(BJ)": 0.74, "rev-vdW-DF2": 0.6, "RPBE": 0.57, "ωB97M-V on a cluster": 0.86}, "agreement": "The slab's 3 methods with dispersion span 0.14 eV, or 20% of r²SCAN+rVV10's value.", "zero_point_term_to_add_eV": {"r²SCAN+rVV10": -0.08}}, {"quantity": "saddle's energy from the gas", "definition": "The energy of the saddle less that of the reactants apart. It's negative where the saddle lies below the gas's level.", "eV": {"r²SCAN+rVV10": 0.13, "HSE06-D3(BJ)": 0.0, "rev-vdW-DF2": 0.1, "RPBE": 0.78, "ωB97M-V on a cluster": 0.22}, "agreement": "The slab's 3 methods with dispersion span 0.13 eV, or 100% of r²SCAN+rVV10's value. RPBE, without dispersion, has the same sign as r²SCAN+rVV10.", "zero_point_term_to_add_eV": {"r²SCAN+rVV10": -0.06}}, {"quantity": "reverse barrier", "definition": "The energy of the saddle less that of the path's end.", "eV": {"r²SCAN+rVV10": 1.21, "HSE06-D3(BJ)": 1.22, "rev-vdW-DF2": 1.18, "RPBE": 1.24, "ωB97M-V on a cluster": 1.32}, "agreement": "The slab's 3 methods with dispersion span 0.04 eV, or 3% of r²SCAN+rVV10's value.", "zero_point_term_to_add_eV": {"r²SCAN+rVV10": -0.04}}, {"quantity": "largest rise", "definition": "Each method's own largest rise from one state to a later one, between the reactants and the products, among the states that it calculated. In r²SCAN+rVV10 it's from the adsorbed complex to the saddle.", "eV": {"r²SCAN+rVV10": 0.69, "HSE06-D3(BJ)": 0.74, "rev-vdW-DF2": 0.6, "RPBE": 0.78, "ωB97M-V on a cluster": 0.86}, "agreement": "The slab's 3 methods with dispersion span 0.14 eV, or 20% of r²SCAN+rVV10's value.", "zero_point_term_to_add_eV": {"r²SCAN+rVV10": -0.08}}, {"quantity": "adsorption energy", "definition": "The energy of the adsorbed complex less that of the reactants apart. It's negative where the gas binds, before it reacts. Only places near the reacting sites were searched.", "eV": {"r²SCAN+rVV10": -0.55, "HSE06-D3(BJ)": -0.74, "rev-vdW-DF2": -0.51, "RPBE": 0.21, "ωB97M-V on a cluster": -0.64}, "agreement": "The slab's 3 methods with dispersion agree on the sign, and span 0.23 eV, or 42% of r²SCAN+rVV10's value. RPBE, without dispersion, has the opposite sign to r²SCAN+rVV10.", "zero_point_term_to_add_eV": {"r²SCAN+rVV10": 0.02}}, {"quantity": "reaction energy", "definition": "The energy of the path's end less that of the reactants apart. It's negative where the step releases energy. The product is the minimum in which this path ends, and may not be the lowest.", "eV": {"r²SCAN+rVV10": -1.08, "HSE06-D3(BJ)": -1.23, "rev-vdW-DF2": -1.09, "RPBE": -0.46, "ωB97M-V on a cluster": -1.1}, "agreement": "The slab's 3 methods with dispersion agree on the sign, and span 0.15 eV, or 14% of r²SCAN+rVV10's value. RPBE, without dispersion, has the same sign as r²SCAN+rVV10.", "zero_point_term_to_add_eV": {"r²SCAN+rVV10": -0.02}}, {"quantity": "reaction energy to the lowest product found", "definition": "The same equation's energy, to the lowest product of a separate search over sites and conformers, which a learned potential proposed and DFT relaxed. No path to that product was calculated. This case's series take this value. Its route or site, before it relaxed: GeH₃ goes to the Si atom and GeH₃ to the Ga atom. In it Si11 is bonded to Si27, Si23, Ge159 and Ga12; Ga12 is bonded to Ge160, Si11, Si28 and Si24; Ge159 is bonded to H164, H165, H166 and Si11; Ge160 is bonded to H163, H162, H161 and Ga12.", "eV": {"r²SCAN+rVV10": -1.33, "HSE06-D3(BJ)": -1.4, "rev-vdW-DF2": -1.4, "RPBE": -0.81}, "agreement": "The slab's 3 methods with dispersion agree on the sign, and span 0.07 eV, or 5% of r²SCAN+rVV10's value. RPBE, without dispersion, has the same sign as r²SCAN+rVV10."}], "rate_constants": {"about": "log₁₀ of rates in s⁻¹ over one saddle at one site, by harmonic transition-state theory. Each takes its method's energies, and r²SCAN+rVV10's quantum vibrations of the atoms that the zero-point terms cover, with those under 50 cm⁻¹ raised to that. The spread is that of the methods with dispersion. It isn't the whole error, since tunnelling, other paths, anharmonic motion and the other atoms' entropy are left out. None is given where a barrier is too low for the theory, or from a molecule that the method binds by under 3kT. They haven't been checked against measurements, and aren't rates of growth or etching.", "tables": [{"of": "From the gas over the saddle. It's for a free site and an ideal gas at 1 Torr, and holds while adsorbed molecules mostly desorb again. None is given where they would mostly fill the site.", "rates": [{"celsius": 400, "log10_per_second": {"r²SCAN+rVV10": 0.9, "HSE06-D3(BJ)": 1.9, "rev-vdW-DF2": 1.1, "RPBE": -4.0, "ωB97M-V on a cluster": 0.2}, "spread_in_decades": 1.7}, {"celsius": 600, "log10_per_second": {"r²SCAN+rVV10": 1.2, "HSE06-D3(BJ)": 2.0, "rev-vdW-DF2": 1.4, "RPBE": -2.5, "ωB97M-V on a cluster": 0.7}, "spread_in_decades": 1.3}, {"celsius": 800, "log10_per_second": {"r²SCAN+rVV10": 1.5, "HSE06-D3(BJ)": 2.1, "rev-vdW-DF2": 1.7, "RPBE": -1.6, "ωB97M-V on a cluster": 1.1}, "spread_in_decades": 1.0}, {"celsius": 1000, "log10_per_second": {"r²SCAN+rVV10": 1.7, "HSE06-D3(BJ)": 2.2, "rev-vdW-DF2": 1.8, "RPBE": -0.9, "ωB97M-V on a cluster": 1.3}, "spread_in_decades": 0.9}]}, {"of": "From the adsorbed complex over the saddle. The molecule can desorb instead, so this doesn't rank gases by how readily they react.", "rates": [{"celsius": 400, "log10_per_second": {"r²SCAN+rVV10": 8.2, "HSE06-D3(BJ)": 7.8, "rev-vdW-DF2": 8.8, "RPBE": null, "ωB97M-V on a cluster": 6.9}, "spread_in_decades": 1.9}, {"celsius": 600, "log10_per_second": {"r²SCAN+rVV10": 9.3, "HSE06-D3(BJ)": 9.0, "rev-vdW-DF2": 9.8, "RPBE": null, "ωB97M-V on a cluster": 8.3}, "spread_in_decades": 1.5}, {"celsius": 800, "log10_per_second": {"r²SCAN+rVV10": 10.0, "HSE06-D3(BJ)": 9.7, "rev-vdW-DF2": 10.4, "RPBE": null, "ωB97M-V on a cluster": 9.2}, "spread_in_decades": 1.2}, {"celsius": 1000, "log10_per_second": {"r²SCAN+rVV10": 10.5, "HSE06-D3(BJ)": 10.3, "rev-vdW-DF2": 10.8, "RPBE": null, "ωB97M-V on a cluster": 9.8}, "spread_in_decades": 1.0}]}, {"of": "Backwards from the path's end over the saddle.", "rates": [{"celsius": 400, "log10_per_second": {"r²SCAN+rVV10": 3.0, "HSE06-D3(BJ)": 2.9, "rev-vdW-DF2": 3.2, "RPBE": 2.8, "ωB97M-V on a cluster": 2.2}, "spread_in_decades": 1.0}, {"celsius": 600, "log10_per_second": {"r²SCAN+rVV10": 5.0, "HSE06-D3(BJ)": 4.9, "rev-vdW-DF2": 5.2, "RPBE": 4.8, "ωB97M-V on a cluster": 4.4}, "spread_in_decades": 0.8}, {"celsius": 800, "log10_per_second": {"r²SCAN+rVV10": 6.3, "HSE06-D3(BJ)": 6.2, "rev-vdW-DF2": 6.4, "RPBE": 6.1, "ωB97M-V on a cluster": 5.7}, "spread_in_decades": 0.7}, {"celsius": 1000, "log10_per_second": {"r²SCAN+rVV10": 7.1, "HSE06-D3(BJ)": 7.1, "rev-vdW-DF2": 7.2, "RPBE": 7.0, "ωB97M-V on a cluster": 6.7}, "spread_in_decades": 0.5}]}]}, "states": {"about": "All of these are r²SCAN+rVV10's, unless a key names another method. An atom's number is its place in the cell, and a bonded neighbour is any atom within about 1.3 times the sum of the covalent radii, which at a saddle can be a mere contact. Energies count from the surface before the step, with any arriving gas far away. An imaginary wavenumber is from DFT's curvature along a direction that the optimiser's model gave, so its size is a lower limit. Stiff vibrations are the harmonic ones above 1300 cm⁻¹, of the atoms around the reacting bonds alone. Bader's charges are left out where their basins were doubtful, and on a slab with covalent bonds between like atoms, where their signs can mislead. Löwdin's are on another scale, and are too positive by the electrons that their orbitals miss, as their mean shows. Atoms' moments are Hirshfeld's. A slab's gap and edges are those of the whole thin slab at its k-points, surface states and underside included, so they aren't the material's own. Those points omit Γ, so they can overstate even the slab's gap, and serve only to compare states. Where a molecule has no bound empty level, its LUMO is a state of its box. The dipole is the whole cell's, and is positive where its positive end is on top.", "in_order": [{"state": "the surface before the step", "is": "a minimum", "bonded_neighbours_Å": {"Si11": "Si27 2.34, Si23 2.34, Ga12 2.41", "Ga12": "Si28 2.36, Si24 2.36, Si11 2.41"}, "loewdin_charges_e": {"Si11": 0.01, "Ga12": 0.07, "mean of all atoms": 0.04}, "moments_muB": {"cell": 1.0, "Si11": 0.59}, "gap_eV": {"r²SCAN+rVV10": 1.13, "HSE06-D3(BJ)": 1.46}, "band_edges_from_the_vacuum_eV": {"r²SCAN+rVV10": {"highest_filled": -5.16, "lowest_empty": -4.03}, "HSE06-D3(BJ)": {"highest_filled": -5.34, "lowest_empty": -3.89}}, "dipole_e_Å": 0.26}, {"state": "the arriving gas", "is": "a molecule of Ge₂H₆", "lengths_Å": {"Ge159–Ge160": 2.4}, "stiff_vibrations_per_cm": [2136, 2141, 2145, 2146, 2155, 2156], "bonded_neighbours_Å": {"Ge159": "H166 1.52, H165 1.52, H164 1.52, Ge160 2.40", "Ge160": "H162 1.52, H163 1.52, H161 1.52, Ge159 2.40"}, "loewdin_charges_e": {"Ge159": 0.28, "Ge160": 0.28, "mean of all atoms": 0.04}, "homo_lumo_gap_eV": {"r²SCAN+rVV10": 6.99, "HSE06-D3(BJ)": 7.16}}, {"state": "the adsorbed complex", "is": "a minimum off the path, the lowest that was found with the gas whole, which may lie at another site", "energy_eV": -0.55, "lengths_Å": {"Ge159–Ge160": 2.4, "H164–Ga12": 1.93, "Ge159–Ga12": 3.22}, "stiff_vibrations_per_cm": [1846, 2136, 2144, 2155, 2164, 2167], "bonded_neighbours_Å": {"Ga12": "H164 1.93, Si28 2.37, Si24 2.38, Si11 2.43", "Ge159": "H166 1.52, H165 1.52, H164 1.58, Ge160 2.40", "Ge160": "H162 1.52, H163 1.52, H161 1.52, Ge159 2.40", "H164": "Ge159 1.58, Ga12 1.93"}, "loewdin_charges_e": {"Ga12": -0.02, "Ge159": 0.35, "Ge160": 0.28, "H164": -0.05, "mean of all atoms": 0.04}, "moments_muB": {"cell": 1.0, "Si11": 0.6}, "gap_eV": {"r²SCAN+rVV10": 1.19, "HSE06-D3(BJ)": 1.52}, "dipole_e_Å": 0.55, "other_bonds_since_the_reactants": "Ga12–H164 formed"}, {"state": "the path's start", "is": "a minimum", "energy_eV": -0.49, "lengths_Å": {"Ge159–Ga12": 3.16, "Ge160–Si11": 4.03, "Ge159–Ge160": 2.4}, "other_bonds_since_the_reactants": "Ga12–H166 formed"}, {"state": "the saddle", "is": "a saddle", "energy_eV": 0.13, "lengths_Å": {"Ge159–Ga12": 3.06, "Ge160–Si11": 2.62, "Ge159–Ge160": 2.59}, "angles_deg": {"Ge160–Ge159–Ga12": 95, "Ge159–Ge160–Si11": 78}, "imaginary_wavenumber_per_cm": 201, "stiff_vibrations_per_cm": [1640, 1886, 1969, 2024, 2114, 2145], "bonded_neighbours_Å": {"Si11": "Si23 2.33, Si27 2.34, Ga12 2.42, Ge160 2.62", "Ga12": "H166 1.92, Si28 2.36, Si24 2.37, Si11 2.42, Ge159 3.06", "Ge159": "H165 1.53, H164 1.54, H166 1.61, Ge160 2.59, Ga12 3.06", "Ge160": "H161 1.52, H163 1.56, H162 1.56, Ge159 2.59, Si11 2.62"}, "loewdin_charges_e": {"Si11": 0.04, "Ga12": -0.02, "Ge159": 0.35, "Ge160": 0.22, "mean of all atoms": 0.04}, "moments_muB": {"cell": 1.0, "Ge159": 0.24, "Si11": 0.23}, "gap_eV": {"r²SCAN+rVV10": 0.77, "HSE06-D3(BJ)": 1.1}, "dipole_e_Å": 0.39, "other_bonds_since_the_reactants": "Ga12–H166 formed"}, {"state": "the path's end", "is": "a minimum", "energy_eV": -1.08, "lengths_Å": {"Ge159–Ga12": 2.43, "Ge160–Si11": 2.37, "Ge159–Ge160": 3.86}, "stiff_vibrations_per_cm": [2081, 2116, 2122, 2124, 2144, 2152], "bonded_neighbours_Å": {"Si11": "Si23 2.34, Si27 2.34, Ge160 2.37, Ga12 2.76", "Ga12": "Si28 2.39, Si24 2.39, Si11 2.76, Ge159 2.43", "Ge159": "H165 1.53, H164 1.53, H166 1.53, Ga12 2.43", "Ge160": "H163 1.52, H161 1.52, H162 1.53, Si11 2.37"}, "loewdin_charges_e": {"Si11": 0.12, "Ga12": -0.08, "Ge159": 0.2, "Ge160": 0.25, "mean of all atoms": 0.04}, "moments_muB": {"cell": 1.0, "Si11": 0.32, "Ga12": 0.17}, "gap_eV": {"r²SCAN+rVV10": 0.27, "HSE06-D3(BJ)": 0.61}, "dipole_e_Å": 0.13}]}, "structures": {"about": "Positions in Å of the reacting groups and the atoms that hold them, with the vacuum along +z. The slab is periodic in its plane, so two bonded atoms may be printed a cell apart. The minima and saddles are r²SCAN+rVV10's.", "the path's start": "Si11 8.31 7.69 15.00; Ga12 10.74 7.69 14.83; Si23 7.77 5.77 13.78; Si24 11.47 5.69 13.79; Si27 7.77 9.61 13.78; Si28 11.47 9.69 13.79; Ge159 10.98 7.32 17.96; Ge160 9.32 8.89 18.72; H161 9.50 10.19 17.95; H162 7.93 8.33 18.48; H163 9.53 9.14 20.21; H164 12.24 7.28 18.82; H165 10.46 5.90 17.74; H166 11.54 7.81 16.57", "the saddle": "Si11 8.34 7.68 14.93; Ga12 10.76 7.69 14.83; Si23 7.76 5.74 13.77; Si24 11.48 5.69 13.80; Si27 7.76 9.63 13.77; Si28 11.47 9.69 13.79; Ge159 9.94 7.20 17.73; Ge160 7.45 7.81 17.39; H161 7.34 9.30 17.68; H162 6.12 7.31 16.77; H163 7.33 7.07 18.76; H164 10.52 7.51 19.13; H165 10.07 5.70 17.47; H166 11.03 7.84 16.73", "the path's end": "Si11 8.19 7.68 14.99; Ga12 10.94 7.69 15.09; Si23 7.80 5.74 13.75; Si24 11.43 5.74 13.79; Si27 7.80 9.63 13.76; Si28 11.44 9.64 13.79; Ge159 11.14 7.73 17.51; Ge160 7.29 7.67 17.19; H161 7.72 8.91 17.96; H162 5.77 7.66 17.08; H163 7.73 6.43 17.95; H164 10.54 8.98 18.15; H165 10.52 6.51 18.20; H166 12.64 7.73 17.83"}, "notes_on_the_results": {"doubts": ["The program warned of the lowest product in HSE06-D3(BJ) (gap may close)."]}, "run_times": ["relaxations with the learned potential PET-MAD and D3(BJ) (158 atoms): 84 s on 8 vCPUs (Intel Xeon).", "search for the step's paths with the learned potential PET-MAD and D3(BJ) (166 atoms): 4,119 s on 16 vCPUs (Intel Xeon).", "r²SCAN+rVV10 relaxation in our DFT code, with the learned potential PET-MAD choosing the steps, 7 runs (158 to 166 atoms): 324 to 966 s each on 16 vCPUs (AMD EPYC, Intel Xeon).", "r²SCAN+rVV10 single point in our DFT code, with a search for lower electronic states, 10 runs (158 to 166 atoms): 190 to 823 s each on 16 vCPUs (AMD EPYC, AMD EPYC 9755, Intel Xeon).", "r²SCAN+rVV10 relaxation of a molecule in our DFT code, with the learned potential PET-MAD choosing the steps (8 atoms): 21 s on 8 vCPUs (AMD EPYC).", "r²SCAN+rVV10 single point of a molecule in our DFT code, with a search for lower electronic states (8 atoms): 20 s on 8 vCPUs (AMD EPYC).", "r²SCAN+rVV10 search for saddles and their ends in our DFT code, with the learned potential PET-MAD choosing the steps (166 atoms): 5,979 s on 16 vCPUs (AMD EPYC).", "search for the lowest product with the learned potential PET-MAD and D3(BJ) (166 atoms): 409 s on 16 vCPUs (AMD EPYC).", "rev-vdW-DF2 single point in our DFT code, with a search for lower electronic states, 2 runs (158 to 166 atoms): 178 to 437 s each on 16 vCPUs (AMD EPYC, AMD EPYC 9755).", "RPBE single point in our DFT code, with a search for lower electronic states, 2 runs (158 to 166 atoms): 134 to 319 s each on 16 vCPUs (AMD EPYC, AMD EPYC 9755).", "HSE06-D3(BJ) single point in our DFT code, with a search for lower electronic states (166 atoms): 26 s on one H100.", "rev-vdW-DF2 single point of a molecule in our DFT code, with a search for lower electronic states (8 atoms): 14 s on 8 vCPUs (AMD EPYC).", "RPBE single point of a molecule in our DFT code, with a search for lower electronic states (8 atoms): 6 s on 8 vCPUs (AMD EPYC).", "HSE06-D3(BJ) single point of a molecule in our DFT code, with a search for lower electronic states (8 atoms): 18 s on 8 vCPUs (AMD EPYC).", "HSE06-D3(BJ) single point in our DFT code, with a search for lower electronic states (158 atoms): 28 s on one H200.", "rev-vdW-DF2 single points on 3 structures in our DFT code, with a search for lower electronic states (166 atoms): 609 s on 16 vCPUs (AMD EPYC).", "RPBE single points on 3 structures in our DFT code, with a search for lower electronic states (166 atoms): 477 s on 16 vCPUs (AMD EPYC).", "HSE06-D3(BJ) single points on 3 structures in our DFT code, with a search for lower electronic states (166 atoms): 74 s on one H200.", "r²SCAN+rVV10 force constants by finite differences in our DFT code, 4 runs (158 to 166 atoms): 1,409 to 3,700 s each on 16 vCPUs (AMD EPYC).", "r²SCAN+rVV10 force constants by finite differences in our DFT code (8 atoms): 106 s on 8 vCPUs (AMD EPYC).", "single points of a molecule or a capped cluster in HSE06-D3(BJ), ωB97M-V, r²SCAN+rVV10, in a triple-zeta basis, in our DFT code, 5 runs (8 to 29 atoms): 7 to 211 s each on 8 vCPUs (AMD EPYC)."]}